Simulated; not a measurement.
{"formula": "Fr4KP4", "space_group": "Cm", "property": "refractive index and optical absorption", "method": {"name": "r²SCAN+rVV10 by independent particles, moved to HSE06's gap, without excitons, local fields, phonons or spin–orbit coupling", "program": "dft", "known_error": "We have no test on magnets, and in our tests on 54 other crystals with direct gaps over 1.2 eV, it missed the refractive index measured below the gap by 3% on average."}, "notes": ["In a magnet one shift for all transitions is crude, and those within an ion's own shell, which colour many such crystals, are missing. Local fields, which are strong in a molecule or a molecular ion, would lower the index most along its bonds, and can halve the birefringence.", "Spin–orbit coupling, which is left out, may change the gap and this spectrum.", "The onsets share the error of HSE06's gap. We have no test on such magnets, and in our tests on 44 magnetic insulators of 3d metals HSE06 missed the measured gap by 0.7 eV on average.", "The remaining notes are on the crystal's structure and ground state.", "Nearly all the compounds of Fr from which the hull is built are copies of like elements' compounds, so a missing competing phase is likelier than usual.", "r²SCAN+rVV10 can choose the wrong magnetic order, or give one to a crystal that really has none."], "caution": "Some of these results are doubtful; see the notes after them.", "structure": {"cell": {"a": 12.551, "b": 5.427, "c": 10.658, "beta": 114.59}, "sites": [["Fr", "2a", 0, 0, 0], ["Fr", "2a", 0.1048, 0, 0.4119], ["Fr", "2a", 0.2445, 0, 0.833], ["Fr", "2a", 0.486, 0, 0.654], ["K", "2a", 0.3368, 0, 0.2429], ["P", "2a", 0.6605, 0, 0.2266], ["P", "2a", 0.7178, 0, 0.0588], ["P", "2a", 0.7814, 0, 0.6119], ["P", "2a", 0.8176, 0, 0.4284]], "relaxed_in": "r²SCAN+rVV10", "starting_structure": "a guess, made by putting other elements into another crystal's structure, with its cell estimated from like compounds, by learned potentials and a fit to DFT's volumes"}, "values": {"refractive_index_at_long_wavelengths": 2.88, "electronic_permittivity": 8.28, "refractive_index_at_589_nm": 2.59, "refractive_index_at_589_nm_by_polarisation": {"at 16° from c": 2.44, "at 14° from b": 2.45, "nearly perpendicular to the bc plane": 2.86}, "birefringence_at_long_wavelengths": 0.8, "birefringence_at_589_nm": 0.411, "abbe_number": null, "onset_of_direct_absorption_at_1_per_μm_eV": 0.77, "onset_above_band_gap_eV": 0.22, "onset_of_direct_absorption_at_10_per_μm_eV": 0.79, "direct_absorption_at_589_nm_per_μm": 9.9, "efficiency_of_an_ideal_solar_cell_0.5_μm_thick_by_direct_absorption_percent": 14.3}, "ground_state": {"method": "r²SCAN+rVV10", "program": "dft", "energy_above_hull_meV_per_atom": 14, "magnetic_order": "antiferromagnetic"}, "notes_on_the_results": {"notes": ["Every transition is moved up by 0.35 eV, which makes the least direct gap 0.77 eV, as in HSE06. The band gap in HSE06 is 0.55 eV, and without phonons nothing is absorbed between the two.", "The transition across r²SCAN+rVV10's least direct gap is weak: its Kane energy 2|p|²/m is 0.01 eV, as a mean over polarisations. The first transition at that point whose mean Kane energy is 1 eV or more lies 1.85 eV higher. But absorption is strong just above that gap, so the transition across the least direct gap doesn't describe the edge.", "Some polarisation reaches 1 per μm at 0.77 eV, and at 1.53 eV all of them do, a spread of 0.75 eV. The first polarisation lies along b and the last at 16° from a, 75° apart.", "Up to 8 eV, the mean ε₂, smoothed by 0.1 eV, has 5 peaks, of which the lowest in energy and the most prominent are 5.8 at 0.8 eV, 4.4 at 1.3 eV, 4.8 at 3.1 eV and 5.9 at 4.0 eV.", "Light of 589 nm lies above the direct gap, so the index there is the real part of a complex one, which we haven't tested and which can change fast with the wavelength. The mean index rises by 0.2878 from 656 to 486 nm, for an Abbe number of 5.5, which doesn't count, since the crystal absorbs at or near those wavelengths.", "Sunlight (AM1.5G) offers 64.9 mA/cm² above the band gap of 0.55 eV, of which a film 500 nm thick on a mirror, with no reflection at its front, absorbs 55.4 by direct transitions. With only the radiative loss of a perfect absorber with that gap, a film's efficiency would be 14.3%.", "The remaining notes are on the crystal's structure and ground state.", "In r²SCAN+rVV10, a gap as narrow as this crystal's is often half the real one, or less."]}, "run_times": {"this_property": ["HSE06 single point with band energies, 2 runs (18 atoms, 8 k-points, spin-polarised): 96 s (bands at 4 k-points) and 1.7 min (bands at 7 k-points) on 32 vCPUs (Intel Xeon).", "r²SCAN+rVV10 single point with independent-particle optics, 2 runs (18 atoms, 144 k-points, spin-polarised): 9.1 min (1 k-point for the optics, 25 empty bands) and 1.9 h (112 empty bands, k·p interpolation between the k-points) on 16 vCPUs (Intel Xeon).", "Together these used 35 vCPU-hours."]}}